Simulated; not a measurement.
{"property": "how strain changes a hop's barrier", "host": "hexagonal La2O3", "formula": "La2O3", "defect": "an interstitial Pt", "symbol": "Pt_i", "method": "Plane-wave PAW DFT, in a supercell of 120 sites with one k-point away from Γ, Gaussian smearing of 0.01 eV and no symmetry, at 0 K and without vibrations, dispersion or spin–orbit coupling. The starts are the lowest form and the highest saddle of the lowest path for long-range travel that a search with elastic bands had found in r²SCAN, without strain and with an older build. r²SCAN relaxed the atoms to 0.005 eV/Å without strain, and to 0.01 at each strain of the series. The saddle, to twice those forces, came from a minimum-mode search that tested its curvature and order once but not its ends, and was mostly followed by relaxations across that mode and our own Newton steps along it. HSE06 and PBEsol each moved the atoms again, without strain. Each method has its own lattice and elastic constants, and its cutoff's middle is 570 eV in r²SCAN, 510 eV in HSE06 and 510 eV in PBEsol. Each relaxed cell was searched for lower electronic states. A strained one starts from the unstrained structure and magnetic order, so another form may come lower under strain. Dipoles come from the stress less the perfect supercell's, averaged over the defect's own symmetry.", "known_error": "This kind missed its check against measurements. The main methods missed five measured migration volumes, all small, by 93% of their mean size on average. Only one was in a host with a gap, germanium, where r²SCAN has the right sign but over twice the size. No saddle's anisotropy was checked. A migration volume can depend on the supercell's size, mostly in oxides and Ge. In r²SCAN a larger supercell changed 13 of 77 migration volumes by over 10% and 0.5 Å³, with a median of 19% among those. Ten of them were among the 32 in oxides, and two among the five in Ge.", "definitions": "Strain and stress are positive in tension. The conventional cell's a lies along x and its b in the plane of x and y, and tensors are listed as xx, yy, zz, yz, xz and xy. The elastic dipole is minus the formation energy's slope in the strain, with the atoms' chemical potentials fixed. The relaxation volume is that energy's slope in the pressure, where 1 Å³ is 6.24 meV/GPa. It's the crystal's change of volume at a fixed number of sites. An atom's listed neighbours are only its nearest, and may leave out bonds that are over about a tenth longer. The barrier is the saddle's energy over the lowest form's, which needn't lie beside it, and leaves out the defect's formation. The migration dipole is the saddle's less the mean over the lowest form's orientations, and a positive migration volume means that pressure raises the barrier. Under biaxial strain the crystal is a film on the named plane with a free face, and under uniaxial stress a bar along the named direction with free sides, both by linear elasticity. Slopes are for the printed orientation under each equivalent plane or direction. The series takes at each sign the one that lowers the energy most, as if the defect could turn, and does so for the form and the saddle separately, so it gives the easiest copy of this hop, which needn't be enough for long-range travel. The barrier's slopes hold only while a strain splits the lowest form's orientations by less than kT.", "notes": ["Another form lay within 0.15 eV of the lowest, and could fall below it under strain.", "This charge needn't be the stable one at a given Fermi level.", "Without strain, one such path runs only within one plane, or any equivalent one, and the search found none as low that spreads further."], "host_crystal": {"space_group": "P-3m1", "a_b_c_Å": {"r²SCAN": [3.935, 3.935, 6.127], "HSE06": [3.919, 3.919, 6.139], "PBEsol": [3.906, 3.906, 6.041]}, "volume_per_atom_Å3": {"r²SCAN": 16.43, "HSE06": 16.33, "PBEsol": 15.97}, "bulk_modulus_GPa": {"r²SCAN": 116, "HSE06": 117, "PBEsol": 117}, "elastic_constants_in_r²SCAN_GPa": {"C11": 212, "C12": 127, "C13": 85, "C14": 31, "C24": -31, "C33": 134, "C44": 64, "C56": 31, "C66": 43}, "band_gap_eV": {"r²SCAN": 4.23, "HSE06": 5.28, "PBEsol": 3.77}, "gap_under_pressure_meV_per_GPa": {"r²SCAN": 1.8, "HSE06": 5.2, "PBEsol": 2.1}}, "lowest_form": {"charge": 0, "net_spin_μB": 0, "structure_in_r²SCAN": {"point_group_within_0.1_Å": "2/m", "in_words": "One Pt lies between the sites, with 2 O at 2.04 Å and 2 La at 2.64 Å. One O has 1 Pt at 2.04 Å, 2 La at 2.36 to 2.37 Å, 1 La at 2.54 Å and 1 La at 2.75 Å, and lies 0.85 Å from a site of O, which in the perfect crystal has 4 neighbours at a mean 2.39 Å. The host's other largest moves are O by 0.86 Å, La by 0.73 Å, La by 0.72 Å and O by 0.37 Å.", "nearest_atoms_Å": ["O -0.45 0.27 0.87", "Pt 0.45 -0.27 -0.87", "O 1.35 -0.80 -2.62", "La -0.53 2.61 0.62", "La -2.53 -0.83 0.63", "La 1.72 -0.98 1.34", "La -0.81 0.45 -3.08", "La -0.55 0.32 3.62", "O 1.74 1.59 2.32"]}, "Bader_charges_and_volumes_in_r²SCAN": "Pt -0.13 e and 23.6 Å³; O -1.25 e and 11.6 Å³; the perfect host's La +2.09 e and 18.8 Å³; the perfect host's O -1.39 e and 14.8 Å³", "elastic_dipole_eV": {"r²SCAN": [19.3, 16.9, 21.1, -4.2, 7.3, -2.0], "HSE06": [19.8, 17.6, 21.7, -4.3, 7.4, -1.9], "PBEsol": [18.9, 16.6, 21.1, -4.2, 7.3, -2.0]}, "relaxation_volume_Å3": {"r²SCAN": 27.7, "HSE06": 28.1, "PBEsol": 27.3}}, "saddle": {"charge": 0, "net_spin_μB": 0, "structure_in_r²SCAN": {"point_group_within_0.1_Å": "1", "in_words": "One Pt lies between the sites, with 3 O at 2.11 to 2.26 Å, 1 La at 2.58 Å, 1 La at 2.77 Å and 1 La at 2.98 Å. One O has 1 Pt at 2.25 Å and 4 La at 2.38 to 2.57 Å, and lies 1.06 Å from a site of O, which in the perfect crystal has 4 neighbours at a mean 2.39 Å. The host's other largest moves are La by 0.68 Å, O by 0.44 Å, La by 0.43 Å and O by 0.33 Å.", "nearest_atoms_Å": ["O 0.53 -0.14 0.99", "Pt -0.53 0.14 -0.99", "O -1.39 -1.40 -2.13", "O 0.65 1.94 -1.69", "La 0.65 2.23 0.79", "La 2.53 -1.36 0.56", "La -1.52 -1.55 0.96", "La 0.56 -0.23 3.55", "La 0.77 -0.35 -3.16", "O 2.82 1.06 2.18", "O -1.73 1.08 2.31"]}, "Bader_charges_and_volumes_in_r²SCAN": "Pt -0.08 e and 20.7 Å³; O -1.28 e and 12.0 Å³", "elastic_dipole_eV": {"r²SCAN": [16.6, 14.6, 19.4, 1.8, -2.5, 1.4], "HSE06": [16.8, 14.8, 19.8, 1.8, -2.7, 1.2], "PBEsol": [15.6, 14.6, 18.8, 1.6, -2.7, 1.5]}, "relaxation_volume_Å3": {"r²SCAN": 24.9, "HSE06": 25.0, "PBEsol": 24.0}}, "hop": {"largest_moves_between_its_ends": "Pt by (-0.3, 1.3, -0.4) Å and O by (-0.1, -0.1, 1.0) Å", "barrier_eV": {"r²SCAN": 1.05, "HSE06": 1.05, "PBEsol": 0.88}, "migration_dipole_eV": {"r²SCAN": [-1.5, -3.5, -1.7, 1.8, -2.5, 1.4], "HSE06": [-2.0, -3.9, -1.9, 1.8, -2.7, 1.2], "PBEsol": [-2.1, -3.1, -2.3, 1.6, -2.7, 1.5]}, "migration_volume_Å3": {"r²SCAN": -2.8, "HSE06": -3.1, "PBEsol": -3.3}, "slopes_of_the_barrier": {"meV_per_%_of_biaxial_strain": {"(0 0 1)": {"r²SCAN": 28, "HSE06": 36, "PBEsol": 23}}, "meV_per_%_of_strain_under_uniaxial_stress": {"[1 0 0]": {"r²SCAN": 5, "HSE06": 6, "PBEsol": 9}, "[1 1 0]": {"r²SCAN": -31, "HSE06": -33, "PBEsol": -35}, "[0 1 0]": {"r²SCAN": 43, "HSE06": 45, "PBEsol": 41}}}, "classical_rates_with_an_assumed_prefactor_of_1e13_per_s": {"at_400_°C": {"log10_of_hops_per_s": {"r²SCAN": 5.2, "HSE06": 5.1, "PBEsol": 6.4}, "factor_at_1_GPa_of_pressure": {"r²SCAN": 1.3, "HSE06": 1.4, "PBEsol": 1.4}, "range_of_the_methods_in_decades": 1.3}}}, "agreement_of_the_methods": "Each of the defect's volumes and slopes has 3 methods. Of the 7 that aren't close to zero, they agree on every sign, and their range is a median 11% of the largest size.", "series_in_r²SCAN": {"hydrostatic_pressure": {"volume_change_%": [-1.5, 0.0, 1.5], "pressure_GPa": [1.79, 0.0, -1.68], "lowest_form": {"change_in_formation_energy_meV": [306, 0, -296], "mean_distance_from_Pt_to_its_2_nearest_O_Å": [2.029, 2.035, 2.041]}, "saddle": {"change_in_formation_energy_meV": [274, 0, -267], "mean_distance_from_Pt_to_its_3_nearest_O_Å": [2.203, 2.209, 2.22]}, "barrier_eV": [1.016, 1.048, 1.077]}, "biaxial_strain_on_(0 0 1)": {"strain_%": [-2.0, -1.0, 0.0, 1.0, 2.0], "stress_GPa": [-5.02, -2.41, 0.0, 2.2, 4.2], "volume_change_per_unit_strain": 0.73, "lowest_form": {"change_in_formation_energy_meV": [163, 87, 0, -99, -216], "mean_distance_from_Pt_to_its_2_nearest_O_Å": [2.03, 2.033, 2.035, 2.037, 2.038]}, "saddle": {"change_in_formation_energy_meV": [96, 56, 0, -75, -173], "mean_distance_from_Pt_to_its_3_nearest_O_Å": [2.198, 2.204, 2.209, 2.214, 2.222]}, "barrier_eV": [0.981, 1.017, 1.048, 1.073, 1.091]}, "uniaxial_stress_along_[1 0 0]_unless_another_is_named": {"strain_%": [-1.0, 0.0, 1.0], "stress_GPa": [-0.89, 0.0, 0.87], "volume_change_per_unit_strain": 0.14, "lowest_form": {"direction": ["[1 1 0]", null, "[1 0 0]"], "change_in_formation_energy_meV": [-90, 0, -84], "mean_distance_from_Pt_to_its_2_nearest_O_Å": [2.036, 2.035, 2.037]}, "saddle": {"direction": ["[0 1 0]", null, "[1 1 0]"], "change_in_formation_energy_meV": [-29, 0, -56], "mean_distance_from_Pt_to_its_3_nearest_O_Å": [2.206, 2.209, 2.206]}, "barrier_eV": [1.109, 1.048, 1.076]}}, "run_times": ["r²SCAN relaxation and search for lower states of the perfect supercell, in the DFT code (120 atoms): 177 s on 8 vCPUs (AMD EPYC).", "r²SCAN relaxation and search for lower states, in the DFT code (121 atoms): 312 s on 8 vCPUs (AMD EPYC).", "r²SCAN relaxations and searches for lower states under strain of the perfect supercell, in the DFT code, 5 runs (120 atoms): 315 to 698 s each on 8 vCPUs (AMD EPYC).", "r²SCAN relaxations and searches for lower states under strain, in the DFT code (121 atoms): 3,872 s on 8 vCPUs (Intel Xeon).", "r²SCAN saddle search and search for lower states, in the DFT code (121 atoms): 983 s on 8 vCPUs (AMD EPYC).", "r²SCAN saddle searches and searches for lower states under strain, in the DFT code (121 atoms): 4,418 s on 8 vCPUs (Intel Xeon).", "HSE06 relaxation and search for lower states of the perfect supercell, in the DFT code (120 atoms): 48 s on one H200.", "HSE06 relaxation and search for lower states, in the DFT code (121 atoms): 38 s on one H100.", "HSE06 saddle search and search for lower states, in the DFT code (121 atoms): 38 s on one H100.", "PBEsol relaxation and search for lower states of the perfect supercell, in the DFT code (120 atoms): 154 s on 8 vCPUs (AMD EPYC).", "PBEsol relaxation and search for lower states, in the DFT code (121 atoms): 335 s on 8 vCPUs (AMD EPYC 9755).", "PBEsol saddle search and search for lower states, in the DFT code (121 atoms): 660 s on 8 vCPUs (Intel Xeon)."]}